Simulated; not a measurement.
{"material": "SrSnO₃/SrZrO₃ on LaScO₃(001)", "family": "junctions of perovskite oxides", "design": {"substrate": "LaScO3", "face": "001", "first": "SrSnO3", "second": "SrZrO3"}, "junction": "SrSnO₃/SrZrO₃ on LaScO₃(001)", "structure": "perovskite", "substrate": "LaScO₃", "face": "(001)", "method": {"program": "dft", "version": "0.2.0 for most permittivities and relaxations of superlattices", "settings": "PAW at 520 eV. Each layer is relaxed in r²SCAN as a strained bulk crystal. Its band edges are those of a dielectric-dependent hybrid, which is PBE0 with its share of exact exchange set once to the inverse of the layer's electronic permittivity in r²SCAN. r²SCAN adds the shifts from a finer k-mesh and from spin–orbit coupling. The potentials at the atoms of an r²SCAN superlattice line up the two layers, whose middles are held while the interfaces relax, and the barriers are the mean of its two interfaces'."}, "check_against_measurements": {"summary": "The barrier for holes was compared with five measured junctions (Schafranek et al., 2011; Treske et al., 2015; Baniecki et al., 2017; Kim et al., 2019; Hoffmann et al., 2026), which are too few for a verdict. Two of the five are photoemission values that their authors think 0.3 and 0.4 eV too small, and two more junctions were left out since laboratories disagree. Its mean error was 0.58 eV in a value, more than the measured values' mean size of 0.34 eV, and 0.43 eV in a change between two junctions, which beats predicting no change (0.73 eV) only through one of the five. Two barriers calculated as 1.1 eV were measured as 0.16 and 0.30 eV, and one calculated as −0.54 eV as 0.15 eV. HSE06, which hadn't been chosen beforehand, did better on the same five, with 0.37 eV in a value and 0.16 eV in a change. The barrier for electrons did worse than predicting no change, with a mean error of 1.2 eV on six junctions, whose values were derived from valence offsets and gaps, or from tunnelling fits that their authors call underestimates (Kim et al., 2017 and 2019; Cho et al., 2021). Alloys and the gaps are unchecked.", "properties": {"barrier for holes": {"bar": "missed, with too few cases, an error in a change of 0.43 eV, against a bar of 0.35 and 0.73 for predicting no change, and an error in a value of 0.58 eV, against a bar of 0.17", "least_change_taken_as_resolved": "0.75 eV"}}, "failed": {"barrier for electrons": "an error in a change of 0.83 eV, against a bar of 0.13 and 0.27 for predicting no change"}}, "warnings": "An alloy is one small ordered cell, the interfaces are undoped, and the atoms don't vibrate. Whether a layer could be grown, or would relax its strain, separate or take another structure, is untested. Each bulk layer keeps a centre of inversion, so a ferroelectric is calculated unpolarised. The superlattice's free planes can polarise. In five junctions with a titanate, barring their moves in the plane changed the r²SCAN line-up by up to 0.05 eV. Relaxed in the DFT code's r²SCAN, eleven alloys' lattice constants lay from 0.1% below to 0.8% above the interpolated ones, so an alloy's strains can be out by that much. Two B cations in equal amounts are in rock-salt order, whose gap may be far from a random alloy's. The layers share an AO plane at one interface and a BO₂ plane at the other, and the barriers are the mean of the two. Those planes leave no charge even where the cations' valences differ, so any electron gas is left out.", "definitions": "The barrier for electrons is the second layer's conduction edge less the first's, and that for holes is the first's valence edge less the second's. Of the four methods, the last is the result, and the only one that the check against measurements speaks of. The substrate only sets the lattice in the plane. Strain is positive under tension, against a lattice that in an alloy is interpolated linearly between calculated ones.", "barriers_from_the_first_layer_into_the_second_eV": {"r²SCAN": {"electrons": 1.588, "holes": 0.075}, "HSE06": {"electrons": 1.78, "holes": -0.008}, "dielectric-dependent hybrid": {"electrons": 1.764, "holes": -0.105}, "that hybrid with spin–orbit coupling": {"electrons": 1.754, "holes": -0.106}}, "calculated_alignment": "staggered (type II)", "layers": [{"material": "SrSnO₃", "is_an_ordered_model_of_an_alloy": false, "strains_along_the_cell_vectors_in_the_plane_percent": [0.17, 0.17], "principal_strains_in_the_plane_percent": [0.17, 0.17], "strain_along_the_growth_percent": -0.19, "mean_bonds_A": {"Sn–O": 2.062}, "mean_B_O_B_angles_degrees": {"in the plane": 158.4, "across the plane": 157.8}, "electronic_permittivity_r2scan": 3.99, "share_of_exact_exchange": 0.251, "orbitals_of_the_edges_r2scan": {"valence": {"O 2p": 0.992, "Sr 4p": 0.006}, "conduction": {"O 2s": 0.235, "O 2p": 0.21, "Sn 5s": 0.455, "Sr 4s": 0.007, "Sr 5s": 0.092}}, "gap_eV": {"r²SCAN": 2.607, "HSE06": 3.516, "dielectric-dependent hybrid": 4.25, "that hybrid with spin–orbit coupling": 4.255}, "structure_before_relaxing_A": {"symbols": ["O", "O", "O", "O", "O", "O", "O", "O", "O", "O", "O", "O", "Sn", "Sn", "Sn", "Sn", "Sr", "Sr", "Sr", "Sr"], "cell": [[5.733, 0.0, 0.0], [0.0, 5.733, 0.0], [0.0, 0.0, 8.085526]], "positions": [[1.289925, 1.576575, -0.202127], [4.156425, 1.289925, 0.202127], [1.576575, 4.443075, -0.202127], [4.443075, 4.156425, 0.202127], [0.286666, 0.0, 2.021382], [2.579834, 2.8665, 2.021382], [1.289925, 1.576575, 4.24489], [4.156425, 1.289925, 3.840636], [1.576575, 4.443075, 4.24489], [4.443075, 4.156425, 3.840636], [-0.286666, 0.0, 6.064145], [3.153166, 2.8665, 6.064145], [0.0, 0.0, 0.0], [2.8665, 2.8665, 0.0], [0.0, 0.0, 4.042763], [2.8665, 2.8665, 4.042763], [2.8665, 0.0, 2.021382], [0.0, 2.8665, 2.021382], [2.8665, 0.0, 6.064145], [0.0, 2.8665, 6.064145]]}, "structure_after_relaxing_A": {"symbols": ["O", "O", "O", "O", "O", "O", "O", "O", "O", "O", "O", "O", "Sn", "Sn", "Sn", "Sn", "Sr", "Sr", "Sr", "Sr"], "cell": [[5.733, 0.0, 0.0], [0.0, 5.733, 0.0], [0.0, 0.0, 8.078538]], "positions": [[1.250129, 1.614513, 7.791094], [4.116629, 1.251987, 0.287444], [1.616371, 4.481013, 7.791094], [4.482871, 4.118487, 0.287444], [0.388344, 0.077571, 2.019635], [2.478156, 2.944071, 2.019635], [1.250129, 1.614513, 4.326713], [4.116629, 1.251987, 3.751825], [1.616371, 4.481013, 4.326713], [4.482871, 4.118487, 3.751825], [5.344656, -0.077571, 6.058904], [3.254844, 2.788929, 6.058904], [0.0, -0.0, 0.0], [2.8665, 2.8665, 0.0], [0.0, -0.0, 4.039269], [2.8665, 2.8665, 4.039269], [2.897779, -0.151206, 2.019635], [-0.031279, 2.715294, 2.019635], [2.835221, 0.151206, 6.058904], [0.031279, 3.017706, 6.058904]]}}, {"material": "SrZrO₃", "is_an_ordered_model_of_an_alloy": false, "strains_along_the_cell_vectors_in_the_plane_percent": [-1.36, -1.36], "principal_strains_in_the_plane_percent": [-1.36, -1.36], "strain_along_the_growth_percent": 0.92, "mean_bonds_A": {"Zr–O": 2.091}, "mean_B_O_B_angles_degrees": {"in the plane": 154.2, "across the plane": 157.8}, "electronic_permittivity_r2scan": 4.25, "share_of_exact_exchange": 0.235, "orbitals_of_the_edges_r2scan": {"valence": {"O 2p": 0.977, "Sr 5s": 0.009}, "conduction": {"O 2p": 0.026, "Zr 4d": 0.973}}, "gap_eV": {"r²SCAN": 4.27, "HSE06": 5.288, "dielectric-dependent hybrid": 5.908, "that hybrid with spin–orbit coupling": 5.902}, "structure_before_relaxing_A": {"symbols": ["O", "O", "O", "O", "O", "O", "O", "O", "O", "O", "O", "O", "Zr", "Zr", "Zr", "Zr", "Sr", "Sr", "Sr", "Sr"], "cell": [[5.733, 0.0, 0.0], [0.0, 5.733, 0.0], [0.0, 0.0, 8.287776]], "positions": [[1.289925, 1.576575, -0.20718], [4.156425, 1.289925, 0.20718], [1.576575, 4.443075, -0.20718], [4.443075, 4.156425, 0.20718], [0.286671, 0.0, 2.071944], [2.579829, 2.8665, 2.071944], [1.289925, 1.576575, 4.351068], [4.156425, 1.289925, 3.936709], [1.576575, 4.443075, 4.351068], [4.443075, 4.156425, 3.936709], [-0.286671, 0.0, 6.215832], [3.153171, 2.8665, 6.215832], [0.0, 0.0, 0.0], [2.8665, 2.8665, 0.0], [0.0, 0.0, 4.143888], [2.8665, 2.8665, 4.143888], [2.8665, 0.0, 2.071944], [0.0, 2.8665, 2.071944], [2.8665, 0.0, 6.215832], [0.0, 2.8665, 6.215832]]}, "structure_after_relaxing_A": {"symbols": ["O", "O", "O", "O", "O", "O", "O", "O", "O", "O", "O", "O", "Zr", "Zr", "Zr", "Zr", "Sr", "Sr", "Sr", "Sr"], "cell": [[5.733, 0.0, 0.0], [0.0, 5.733, 0.0], [0.0, 0.0, 8.29551]], "positions": [[1.1853, 1.681576, 7.99214], [4.0518, 1.184924, 0.30337], [1.6812, 4.548076, 7.99214], [4.5477, 4.051424, 0.30337], [0.394808, 0.096885, 2.073877], [2.471692, 2.963385, 2.073877], [1.1853, 1.681576, 4.451125], [4.0518, 1.184924, 3.844385], [1.6812, 4.548076, 4.451125], [4.5477, 4.051424, 3.844385], [5.338192, -0.096885, 6.221632], [3.261308, 2.769615, 6.221632], [0.0, 0.0, -0.0], [2.8665, 2.8665, -0.0], [0.0, 0.0, 4.147755], [2.8665, 2.8665, 4.147755], [2.894818, -0.169758, 2.073877], [-0.028318, 2.696742, 2.073877], [2.838182, 0.169758, 6.221632], [0.028318, 3.036258, 6.221632]]}}], "superlattice": {"thicknesses_A": {"SrSnO₃": 22.2, "SrZrO₃": 27.0}, "atoms_held": [1, 3, 6, 8, 11, 14, 17, 20, 23, 26, 29, 31, 34, 36, 39, 42, 45, 48, 51, 53, 56, 59, 63, 66, 70, 73, 76, 79, 82, 85, 89, 92, 95, 98, 102, 105, 108, 111, 115, 118], "structure_before_relaxing_A": {"symbols": ["O", "O", "O", "O", "O", "O", "O", "O", "O", "O", "O", "O", "O", "O", "O", "O", "O", "O", "O", "O", "O", "O", "O", "O", "O", "O", "O", "O", "O", "O", "O", "O", "O", "Sn", "Sn", "Sn", "Sn", "Sn", "Sn", "Sn", "Sn", "Sn", "Sn", "Sn", "Sr", "Sr", "Sr", "Sr", "Sr", "Sr", "Sr", "Sr", "Sr", "Sr", "Sr", "O", "O", "O", "O", "O", "O", "O", "O", "O", "O", "O", "O", "O", "O", "O", "O", "O", "O", "O", "O", "O", "O", "O", "O", "O", "O", "O", "O", "O", "O", "O", "O", "O", "O", "O", "O", "O", "O", "O", "Zr", "Zr", "Zr", "Zr", "Zr", "Zr", "Zr", "Zr", "Zr", "Zr", "Zr", "Zr", "Zr", "Sr", "Sr", "Sr", "Sr", "Sr", "Sr", "Sr", "Sr", "Sr", "Sr", "Sr", "Sr", "Sr"], "cell": [[5.733, 0.0, 0.0], [0.0, 5.733, 0.0], [0.0, 0.0, 49.176387]], "positions": [[1.250129, 1.614513, 48.888943], [1.250129, 1.614513, 7.791094], [1.250129, 1.614513, 15.869632], [4.116629, 1.251987, 8.365982], [4.116629, 1.251987, 16.44452], [1.616371, 4.481013, 48.888943], [1.616371, 4.481013, 7.791094], [1.616371, 4.481013, 15.869632], [4.482871, 4.118487, 8.365982], [4.482871, 4.118487, 16.44452], [0.388344, 0.077571, 2.019635], [0.388344, 0.077571, 10.098173], [0.388344, 0.077571, 18.176711], [2.478156, 2.944071, 2.019635], [2.478156, 2.944071, 10.098173], [2.478156, 2.944071, 18.176711], [1.250129, 1.614513, 4.326713], [1.250129, 1.614513, 12.405251], [1.250129, 1.614513, 20.483789], [4.116629, 1.251987, 3.751825], [4.116629, 1.251987, 11.830363], [4.116629, 1.251987, 19.908901], [1.616371, 4.481013, 4.326713], [1.616371, 4.481013, 12.405251], [1.616371, 4.481013, 20.483789], [4.482871, 4.118487, 3.751825], [4.482871, 4.118487, 11.830363], [4.482871, 4.118487, 19.908901], [5.344656, 5.655429, 6.058904], [5.344656, 5.655429, 14.137442], [3.254844, 2.788929, 6.058904], [3.254844, 2.788929, 14.137442], [3.254844, 2.788929, 22.21598], [-0.0, -0.0, -0.0], [-0.0, -0.0, 8.078538], [-0.0, -0.0, 16.157076], [2.8665, 2.8665, 8.078538], [2.8665, 2.8665, 16.157076], [-0.0, -0.0, 4.039269], [-0.0, -0.0, 12.117807], [-0.0, -0.0, 20.196345], [2.8665, 2.8665, 4.039269], [2.8665, 2.8665, 12.117807], [2.8665, 2.8665, 20.196345], [2.897779, 5.581794, 2.019635], [2.897779, 5.581794, 10.098173], [2.897779, 5.581794, 18.176711], [5.701721, 2.715294, 2.019635], [5.701721, 2.715294, 10.098173], [5.701721, 2.715294, 18.176711], [2.835221, 0.151206, 6.058904], [2.835221, 0.151206, 14.137442], [0.031279, 3.017706, 6.058904], [0.031279, 3.017706, 14.137442], [0.031279, 3.017706, 22.21598], [1.1853, 1.681576, 23.986487], [1.1853, 1.681576, 32.281997], [1.1853, 1.681576, 40.577507], [4.0518, 1.184924, 24.593227], [4.0518, 1.184924, 32.888737], [4.0518, 1.184924, 41.184247], [4.0518, 1.184924, 0.30337], [1.6812, 4.548076, 23.986487], [1.6812, 4.548076, 32.281997], [1.6812, 4.548076, 40.577507], [4.5477, 4.051424, 24.593227], [4.5477, 4.051424, 32.888737], [4.5477, 4.051424, 41.184247], [4.5477, 4.051424, 0.30337], [0.394808, 0.096885, 26.363734], [0.394808, 0.096885, 34.659244], [0.394808, 0.096885, 42.954754], [2.471692, 2.963385, 26.363734], [2.471692, 2.963385, 34.659244], [2.471692, 2.963385, 42.954754], [1.1853, 1.681576, 28.740982], [1.1853, 1.681576, 37.036492], [1.1853, 1.681576, 45.332002], [4.0518, 1.184924, 28.134242], [4.0518, 1.184924, 36.429752], [4.0518, 1.184924, 44.725262], [1.6812, 4.548076, 28.740982], [1.6812, 4.548076, 37.036492], [1.6812, 4.548076, 45.332002], [4.5477, 4.051424, 28.134242], [4.5477, 4.051424, 36.429752], [4.5477, 4.051424, 44.725262], [5.338192, 5.636115, 22.215979], [5.338192, 5.636115, 30.511489], [5.338192, 5.636115, 38.806999], [5.338192, 5.636115, 47.102509], [3.261308, 2.769615, 30.511489], [3.261308, 2.769615, 38.806999], [3.261308, 2.769615, 47.102509], [-0.0, -0.0, 24.289857], [-0.0, -0.0, 32.585367], [-0.0, -0.0, 40.880877], [2.8665, 2.8665, 24.289857], [2.8665, 2.8665, 32.585367], [2.8665, 2.8665, 40.880877], [2.8665, 2.8665, 0.0], [-0.0, -0.0, 28.437612], [-0.0, -0.0, 36.733122], [-0.0, -0.0, 45.028632], [2.8665, 2.8665, 28.437612], [2.8665, 2.8665, 36.733122], [2.8665, 2.8665, 45.028632], [2.894818, 5.563242, 26.363734], [2.894818, 5.563242, 34.659244], [2.894818, 5.563242, 42.954754], [5.704682, 2.696742, 26.363734], [5.704682, 2.696742, 34.659244], [5.704682, 2.696742, 42.954754], [2.838182, 0.169758, 22.215979], [2.838182, 0.169758, 30.511489], [2.838182, 0.169758, 38.806999], [2.838182, 0.169758, 47.102509], [0.028318, 3.036258, 30.511489], [0.028318, 3.036258, 38.806999], [0.028318, 3.036258, 47.102509]]}, "structure_after_relaxing_A": {"symbols": ["O", "O", "O", "O", "O", "O", "O", "O", "O", "O", "O", "O", "O", "O", "O", "O", "O", "O", "O", "O", "O", "O", "O", "O", "O", "O", "O", "O", "O", "O", "O", "O", "O", "Sn", "Sn", "Sn", "Sn", "Sn", "Sn", "Sn", "Sn", "Sn", "Sn", "Sn", "Sr", "Sr", "Sr", "Sr", "Sr", "Sr", "Sr", "Sr", "Sr", "Sr", "Sr", "O", "O", "O", "O", "O", "O", "O", "O", "O", "O", "O", "O", "O", "O", "O", "O", "O", "O", "O", "O", "O", "O", "O", "O", "O", "O", "O", "O", "O", "O", "O", "O", "O", "O", "O", "O", "O", "O", "O", "Zr", "Zr", "Zr", "Zr", "Zr", "Zr", "Zr", "Zr", "Zr", "Zr", "Zr", "Zr", "Zr", "Sr", "Sr", "Sr", "Sr", "Sr", "Sr", "Sr", "Sr", "Sr", "Sr", "Sr", "Sr", "Sr"], "cell": [[5.733, 0.0, 0.0], [0.0, 5.733, 0.0], [0.0, 0.0, 49.176387]], "positions": [[1.229264, 1.611781, 48.864455], [1.250129, 1.614513, 7.791094], [1.249539, 1.612815, 15.868602], [4.116629, 1.251987, 8.365982], [4.116068, 1.248944, 16.444755], [1.614267, 4.498097, 48.861366], [1.616371, 4.481013, 7.791094], [1.616933, 4.47928, 15.868617], [4.482871, 4.118487, 8.365982], [4.483433, 4.115451, 16.444795], [0.397955, 0.080608, 2.012529], [0.388344, 0.077571, 10.098173], [0.391825, 0.074366, 18.177004], [2.503397, 2.935952, 2.031829], [2.478156, 2.944071, 10.098173], [2.474661, 2.940742, 18.177008], [1.251176, 1.616741, 4.331003], [1.250129, 1.614513, 12.405251], [1.252684, 1.605742, 20.491714], [4.123154, 1.257388, 3.749523], [4.116629, 1.251987, 11.830363], [4.116789, 1.245923, 19.903517], [1.619891, 4.487392, 4.331172], [1.616371, 4.481013, 12.405251], [1.613705, 4.47212, 20.491784], [4.485853, 4.122445, 3.744821], [4.482871, 4.118487, 11.830363], [4.482618, 4.112504, 19.903591], [5.34369, 5.654631, 6.058079], [5.344656, 5.655429, 14.137442], [3.258619, 2.790615, 6.060359], [3.254844, 2.788929, 14.137442], [3.235202, 2.786451, 22.217349], [-0.002824, -0.001892, -0.031673], [0.0, 0.0, 8.078538], [0.000402, -0.002409, 16.157266], [2.8665, 2.8665, 8.078538], [2.866098, 2.864078, 16.157265], [0.005151, 0.002489, 4.035438], [0.0, 0.0, 12.117807], [-0.003048, -0.005754, 20.1963], [2.866694, 2.870891, 4.045492], [2.8665, 2.8665, 12.117807], [2.869613, 2.860583, 20.196269], [2.904519, 5.591292, 2.031016], [2.897779, 5.581794, 10.098173], [2.898242, 5.57682, 18.174828], [5.710024, 2.71366, 2.025228], [5.701721, 2.715294, 10.098173], [5.701445, 2.710388, 18.1748], [2.836873, 0.15349, 6.061995], [2.835221, 0.151206, 14.137442], [0.032709, 3.020482, 6.059734], [0.031279, 3.017706, 14.137442], [0.027699, 3.019338, 22.202138], [1.170156, 1.701452, 24.013928], [1.1853, 1.681576, 32.281997], [1.18485, 1.681665, 40.578159], [4.045844, 1.183763, 24.579427], [4.0518, 1.184924, 32.888737], [4.051065, 1.184367, 41.182881], [4.117221, 1.224139, 0.254435], [1.696076, 4.567712, 24.01354], [1.6812, 4.548076, 32.281997], [1.68122, 4.549001, 40.577925], [4.55335, 4.050553, 24.579307], [4.5477, 4.051424, 32.888737], [4.548444, 4.05089, 41.183287], [4.510254, 4.109073, 0.248535], [0.386065, 0.097087, 26.362261], [0.394808, 0.096885, 34.659244], [0.389828, 0.096701, 42.958166], [2.480146, 2.963734, 26.362285], [2.471692, 2.963385, 34.659244], [2.473646, 2.963416, 42.950685], [1.184783, 1.683098, 28.737764], [1.1853, 1.681576, 37.036492], [1.176296, 1.691904, 45.320827], [4.049473, 1.183762, 28.136401], [4.0518, 1.184924, 36.429752], [4.046305, 1.180679, 44.729773], [1.681485, 4.549578, 28.737822], [1.6812, 4.548076, 37.036492], [1.688935, 4.556755, 45.318646], [4.549819, 4.050265, 28.136383], [4.5477, 4.051424, 36.429752], [4.551093, 4.048924, 44.734271], [5.364271, 5.653364, 22.217321], [5.338755, 5.637043, 30.511295], [5.338192, 5.636115, 38.806999], [5.350937, 5.648323, 47.104734], [3.260587, 2.770487, 30.511277], [3.261308, 2.769615, 38.806999], [3.246075, 2.776394, 47.091902], [0.004762, 0.001065, 24.29312], [0.0, 0.0, 32.585367], [-0.000756, 0.000201, 40.881401], [2.861702, 2.867509, 24.293107], [2.8665, 2.8665, 32.585367], [2.866908, 2.866724, 40.879039], [2.871568, 2.865305, -0.028182], [-0.001649, 0.0012, 28.438014], [0.0, 0.0, 36.733122], [0.001243, -9.5e-05, 45.031436], [2.867864, 2.867789, 28.437965], [2.8665, 2.8665, 36.733122], [2.862974, 2.864761, 45.02097], [2.892773, 5.566811, 26.358074], [2.894818, 5.563242, 34.659244], [2.893186, 5.563374, 42.955529], [5.706648, 2.700291, 26.358134], [5.704682, 2.696742, 34.659244], [5.704599, 2.69715, 42.957077], [2.839133, 0.152674, 22.20216], [2.837631, 0.170328, 30.510324], [2.838182, 0.169758, 38.806999], [2.834559, 0.154356, 47.109228], [0.02879, 3.036722, 30.510363], [0.028318, 3.036258, 38.806999], [0.023336, 3.025078, 47.113798]]}}, "run_times": ["r²SCAN relaxation of a strained layer in the DFT code, 4 runs (20 atoms): 33 to 48 s each on 16 vCPUs (AMD EPYC, Intel Xeon).", "r²SCAN bands and permittivity of a strained layer in the DFT code, 2 runs (20 atoms): 62 to 63 s each on 16 vCPUs (AMD EPYC).", "r²SCAN, HSE06, dielectric-dependent hybrid and spin–orbit levels of a strained layer in the DFT code, 2 runs (20 atoms): 94 to 98 s each on 16 vCPUs (AMD EPYC).", "r²SCAN relaxation of the superlattice (120 atoms): 138 s on 16 vCPUs (AMD EPYC)."]}